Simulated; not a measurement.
{"formula": "In2Si2O7", "space_group": "C2/m", "property": "point defect", "of": {"defect": "P on Si's site"}, "method": {"name": "r²SCAN supercell at one k-point, searched from several starting structures in PBEsol, corrected for its size, and set against HSE06's band edges", "program": "VASP 6.6.1, with our DFT code for the band edges and the permittivity, and pydefect 0.10.1 for the correction", "known_error": "Twenty donors' levels were 0.15 eV from measured ones on average, but the seven deeper than 0.1 eV were 0.4 off and the worst 1.4; formation energies were 0.5 eV off for Schottky and Frenkel pairs, nearly all in halides, and a like calculation of neutral oxygen vacancies was 0.8 eV off."}, "notes": ["Charges from +1 to −1 were calculated, in a supercell of 88 atoms whose images lie 10.3 Å apart. There, at one mean-value k-point, away from Γ, VASP relaxed ten defect structures with PBEsol, and then, with r²SCAN, the best at each charge that the defect held. A relaxation stops, often at its first step in the second functional, once it is predicted to gain under 4 meV more in the first or 8 meV in the second, and that gain is counted. One that runs out of steps may have up to 50 meV left. The size correction (after Kumagai and Oba) uses a static permittivity of 7.6 to 10.3 by axis.", "The remaining notes are on the crystal's structure and ground state.", "The gap in r²SCAN is typically 20 to 30% too narrow, by our tests."], "caution": "Some of these results are doubtful; see the notes after them.", "values": {"host_band_gap_eV": 4.71, "stable_charges": [1, 0], "transition_levels": [{"charges": "+1/0", "above_valence_band_eV": 4.64, "below_conduction_band_eV": 0.07, "kind": "shallow donor"}], "formation_energy_with_fermi_level_at_valence_band_top_eV": {"+1": -3.42, "0": 1.23}, "formation_energy_with_fermi_level_in_mid_gap_eV": -1.06, "growth_for_these_energies": {"favours_the_defect": "most", "chemical_potentials_from_elements_at_0_K_eV": {"P": -0.96, "Si": -2.74}, "in_equilibrium_with": ["solid SiO₂ from the Materials Project", "solid In₂O(PO₄) from the Materials Project"]}}, "structure": {"cell": {"a": 6.65, "b": 8.634, "c": 4.711, "beta": 102.82}, "sites": [["In", "4g", 0, 0.3078, 0], ["Si", "4i", 0.2201, 0, 0.4101], ["O", "2c", 0, 0, 0.5], ["O", "4i", 0.3897, 0, 0.7171], ["O", "8j", 0.2348, 0.1557, 0.2186]], "relaxed_in": "r²SCAN", "starting_structure": "a measured one from the Crystallography Open Database"}, "ground_state": {"method": "r²SCAN", "program": "our DFT code", "energy_above_hull_meV_per_atom": 0, "magnetic_order": "none"}, "notes_on_the_results": {"notes": ["Aligned by the mean electrostatic potential, HSE06's valence-band top lies 0.79 eV below r²SCAN's, and its conduction-band bottom 0.29 eV above r²SCAN's, whose gap is 3.64 eV with the supercell's settings. Unless it is said below, a deep level stays put while those edges move, so its depth changes by that edge's shift.", "The level (+1/0) is shallow: no deeper state of its electron was found by a search that began in PBEsol, and a hydrogen-like model with a calculated band mass of 0.38 free-electron masses binds it by roughly 0.07 eV.", "At a charge of +1, it has 4 O at 1.54 Å, where Si had 4 O at 1.63 Å.", "With the Fermi level at the valence-band top, the formation energy is 7.48 eV at a charge of −1. By these runs that charge is never stable, and in a larger cell the defect may not keep it.", "O₂ is taken as no richer than at 1000 K and 1 bar, and all else is at 0 K. With the Fermi level less than 3.42 eV above the valence-band top its energy is below zero, so it would form until it had pushed the Fermi level back.", "Only the nearest neighbours are listed, so longer bonds may be left out. HSE06 often makes so wide a gap too narrow, by a few tenths of an eV or, in the widest, by over 2 eV, so levels may lie further from one edge or both than is given, and one just inside the true gap may be missed. The edges' error also passes into the formation energies of charged states, and of those with a shallow or localised carrier."]}, "run_times": {"this_property": ["Our DFT code, r²SCAN single point (11 atoms, 80 k-points): 7 s on 4 vCPUs (AMD EPYC).", "Our DFT code, HSE06 single point with band energies (11 atoms, 48 k-points, bands at 3 k-points): 27 s on 16 vCPUs (AMD EPYC).", "Our DFT code, r²SCAN single point with band energies (11 atoms, 144 k-points, bands at 4 k-points): 11 s on 4 vCPUs (AMD EPYC).", "Our DFT code, r²SCAN DFPT Γ-point phonons, permittivity and Born charges with their ground state (11 atoms, 80 k-points, further k-points of its own for the field's response): 21 s on 16 vCPUs (AMD EPYC).", "pydefect, finite-size charge corrections, 12 runs: 2 to 3 s each on 4 vCPUs (AMD EPYC), summing to 26 s.", "Its runs, timed or not, include those on the perfect crystal, and any on an element, but not those behind its hull of competing phases."]}}